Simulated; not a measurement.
{"formula": "Cs2Cu3CrF12", "space_group": "R-3m", "property": "magnetic ground state among collinear orders", "method": {"name": "r²SCAN+U (U = 1 eV on Cr)", "program": "dft", "known_error": "On oxides and halides with a U in our tests, it told rightly whether a magnet has a net moment or is an antiferromagnet in 158 of 184, missed measured ordered moments by 0.3 μB on average, and gave an order to 10 of 11 that really have none. Its competing phases and elements may have used any of our builds. Put on one zero, their energies agreed within 0.13 meV per atom in nine of ten, but about one magnetic run in fifty ended in another state."}, "notes": ["The moments are spins alone, and a site's is that within a sphere whose radius is about 0.4 of its atom's shortest bond.", "A label such as F1 counts that element's sites, in the structure's order.", "The polarisation is averaged over about 0.1 eV.", "Moments that are too large can reverse the polarisation's sign, as they do in iron."], "caution": "Some of these results are doubtful; see the notes after them.", "structure": {"cell": {"a": 7.146, "c": 18.358}, "sites": [["Cs", "6c", 0, 0, 0.3784], ["Cu", "9d", 0.5, 0, 0.5], ["Cr", "3a", 0, 0, 0], ["F", "18h", 0.1281, 0.8719, 0.9427], ["F", "18h", 0.1288, 0.8712, 0.1875]], "relaxed_in": "r²SCAN+U (U = 1 eV on Cr)", "starting_structure": "a guess, made by putting other elements into another crystal's structure, and relaxing or resizing it with learned potentials"}, "values": {"magnetic_order": "ferrimagnetic", "kind_of_order_is_decided_in_this_method": true, "net_moment_μB_per_formula_unit": 1.18, "magnetisation_T": 0.051, "site_moments_μB": {"Cu": [0.78, -0.98], "Cr": 2.32, "F1": [0.02, -0.04], "F2": [-0.03, -0.12]}, "spin_polarisation_at_fermi_level_percent": 22, "list_of_orders": [{"order": "the ground state's order (spins opposed in 2/3 of the Cu–Cu pairs at 3.59 Å, 2/3 of the Cr–Cu pairs at 3.67 Å and 2/3 of the Cu–Cu pairs at 6.21 Å)", "energy_meV_per_magnetic_atom": -18.1}, {"order": "spins opposed in 2/3 of the Cu–Cu pairs at 3.59 Å, 1/3 of the Cr–Cu pairs at 3.67 Å and 2/3 of the Cu–Cu pairs at 6.21 Å", "energy_meV_per_magnetic_atom": -13.1}, {"order": "spins opposed in 2/3 of the Cu–Cu pairs at 3.59 Å, 1/3 of the Cr–Cu pairs at 3.67 Å and 1/3 of the Cu–Cu pairs at 6.21 Å", "energy_meV_per_magnetic_atom": -11.7}, {"order": "Cr opposed to Cu (spins opposed in none of the Cu–Cu pairs at 3.59 Å, all of the Cr–Cu pairs at 3.67 Å and none of the Cu–Cu pairs at 6.21 Å)", "energy_meV_per_magnetic_atom": -10.6}, {"order": "parallel spins", "energy_meV_per_magnetic_atom": 0}]}, "ground_state": {"method": "r²SCAN+U", "program": "dft", "energy_above_hull_meV_per_atom": 0}, "notes_on_the_results": {"notes": ["By their coarse meshes of k-points, the list's energies can be several meV off.", "Spins are opposed in 2/3 of the Cu–Cu pairs at 3.57 Å and in 2/3 of the Cr–Cu pairs at 3.69 Å.", "This is the lowest state found from ten collinear starts. The list's distances and energies, per Cu or Cr atom, are from rougher runs with fewer k-points, on the structure relaxed from parallel spins. With the two compared states relaxed and with the full k-points, this state lies 35 meV per Cu or Cr atom below parallel spins. The list leaves out further states, from −11.3 up.", "In its magnetic order, a distortion strains the crystal by up to 1.6% and shifts atoms by up to 0.09 Å, which is averaged out in the structure that is given. Before that averaging, 2/3 of Cu has 6 F (2 at 1.89, 2 at 1.93 and 2 at 2.02 Å) and 1/3 has 6 F (4 at 1.91 and 2 at 2.15 Å).", "The electrons with a U may settle in several states, and this is the lowest that a search found in this cell.", "The ground state's Fermi level lies about 0.1 eV below a gap of about 0.3 eV, with 1 hole between them for every 18 atoms. It isn't a half-metal: the minority spin has a gap of 1.13 eV, but the bands that touch have opposite spins.", "The crystal comes out as a metal with its U, which suits insulators: a U favours moments, and an order of charges or orbitals that would open a gap can be missed."]}}